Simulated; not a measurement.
{"series": "Core levels after adsorption of H2O2 on β-Si₃N₄(0001)", "what_changes": "how the surface is ended", "about": "These values are gathered from the members' own records, and the series may have further members that aren't given here. A pair of members is compared in the methods that have both. The methods disagree on it if two put it in opposite orders, each by more than any stated margin, and it's otherwise too close to tell if one is within that margin. Signs are counted likewise. A percentage is null where the mean size is within the margin. Agreement between methods doesn't show that they're right.", "quantities": [{"quantity": "O 1s binding energy from the clean face's vacuum level, in eV", "methods_and_checks": ["Plane-wave PAW DFT in VASP 6.6.1, as the difference of total energies with and without a core hole, corrected on a surface for the hole's periodic images. Each functional takes the same structure, which r²SCAN+rVV10 in our DFT code relaxed, mostly from a learned potential's proposal. Each element's binding energies are tied to one measured line, so the functionals' agreement on their size shows little, and it's their changes between members that test them. The runs have a frozen core, and on our test molecules r²SCAN's 2p shifts of Al, Si, P and S were on average 6 to 7% larger than all-electron PySCF's, by up to 0.6 eV, and some metals' were off by as large a share or more. A small shift whose initial- and final-state parts nearly cancel can be off by a larger one. A member with unlike atoms of an element gives the sort that its note names. Unless the quantity names an element, that atom can be of another element from one member to the next, as the one that binds comes first. Outside metals each face has its own zero, its vacuum level, so a change of binding energy between faces includes that of their potentials, and spectra wouldn't show it as it stands. Members can differ in their site and coverage, and their own records have the known errors."], "members": [{"member": "bare β-Si₃N₄(0001)", "note": "1s of O in H2O2, bonded to H and O, and to Si of the surface; its own record has a doubt; its sort is unchecked against measurements. Its energy was slow to settle, probably as electrons drifted into a level that the hole pulls down, so every functional's value may include some or all of that transfer.", "HSE06": 541.31, "PBEsol": 541.15}, {"member": "β-Si₃N₄(0001) with 6.0 NH₂ and 6.0 NH per nm²", "note": "1s of O in H2O2 (which has no bond to the surface), bonded to H and O; its own record has a doubt; its sort is unchecked against measurements. Its energy was slow to settle, probably as electrons drifted into a level that the hole pulls down, so every functional's value may include some or all of that transfer. Its values, but for PBEsol's, are from a second start, which stops sooner, with less transfer of electrons, and where a transfer is real the first may be the better.", "r²SCAN": 536.74, "HSE06": 536.82, "PBEsol": 536.7}]}, {"quantity": "shift from free H2O2's O bonded to H and O, in eV", "methods_and_checks": ["Plane-wave PAW DFT in VASP 6.6.1, as the difference of total energies with and without a core hole, corrected on a surface for the hole's periodic images. Each functional takes the same structure, which r²SCAN+rVV10 in our DFT code relaxed, mostly from a learned potential's proposal. Each element's binding energies are tied to one measured line, so the functionals' agreement on their size shows little, and it's their changes between members that test them. The runs have a frozen core, and on our test molecules r²SCAN's 2p shifts of Al, Si, P and S were on average 6 to 7% larger than all-electron PySCF's, by up to 0.6 eV, and some metals' were off by as large a share or more. A small shift whose initial- and final-state parts nearly cancel can be off by a larger one. A member with unlike atoms of an element gives the sort that its note names. Unless the quantity names an element, that atom can be of another element from one member to the next, as the one that binds comes first. Outside metals each face has its own zero, its vacuum level, so a change of binding energy between faces includes that of their potentials, and spectra wouldn't show it as it stands. Members can differ in their site and coverage, and their own records have the known errors."], "members": [{"member": "bare β-Si₃N₄(0001)", "note": "1s of O in H2O2, bonded to H and O, and to Si of the surface; counted from free H2O2's O bonded to H and O; its own record has a doubt; its sort is unchecked against measurements. Its energy was slow to settle, probably as electrons drifted into a level that the hole pulls down, so every functional's value may include some or all of that transfer.", "HSE06": 0.42, "PBEsol": 0.18}, {"member": "β-Si₃N₄(0001) with 6.0 NH₂ and 6.0 NH per nm²", "note": "1s of O in H2O2 (which has no bond to the surface), bonded to H and O; counted from free H2O2's O bonded to H and O; its own record has a doubt; its sort is unchecked against measurements. Its energy was slow to settle, probably as electrons drifted into a level that the hole pulls down, so every functional's value may include some or all of that transfer. Its values, but for PBEsol's, are from a second start, which stops sooner, with less transfer of electrons, and where a transfer is real the first may be the better.", "r²SCAN": -4.14, "HSE06": -4.07, "PBEsol": -4.27}]}]}